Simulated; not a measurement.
{"formula": "C12H10Cl2Cu2N2", "space_group": "P2_1/c", "property": "electric field gradients and quadrupole couplings", "method": {"name": "r²SCAN+rVV10", "program": "dft", "known_error": "In our tests on 74 crystals, 83 quadrupole couplings of various elements lay typically 10% from the measured ones, and within 25% four times in five, though small ones can be far off."}, "notes": ["The gradients are for atoms at rest. Vzz is the tensor's principal value of largest size. A coupling is the size of eQVzz/h, for the isotope's tabulated quadrupole moment Q (Stone, IAEA, INDC(NDS)-0833, 2021). A site's number counts its element's sites in the structure's order.", "Our tests had no ²H, and no ¹⁴N in a molecule. Where water or a CH₃, NH₃ or NH₄ group turns, a measured coupling is an average, and can be far smaller.", "The remaining notes are on the crystal's structure and ground state.", "r²SCAN binds monovalent Cu in halides too weakly against divalent Cu and the metal, by 0.3 to 0.5 eV for each Cu atom in our tests against measurement. So it makes the real CuCl, CuBr and CuI unstable, and halides with less Cu too stable.", "r²SCAN+rVV10 puts Cu's and Ag's filled d levels too high, so such a compound's gap is typically 0.6 to 1.1 eV too narrow, and can close."], "caution": "Some of these results are doubtful; see the notes after them.", "structure": {"cell": {"a": 3.643, "b": 14.876, "c": 10.673, "beta": 93.97}, "sites": [["N", "4e", 0.1864, 0.1884, 0.4773], ["H", "4e", 0.0985, 0.7076, 0.1943], ["H", "4e", 0.1564, 0.6281, 0.6738], ["H", "4e", 0.2311, 0.0075, 0.1259], ["H", "4e", 0.42, 0.1508, 0.1902], ["H", "4e", 0.4623, 0.1839, 0.6523], ["Cu", "4e", 0.2415, 0.0601, 0.4479], ["C", "4e", 0.0152, 0.2418, 0.3892], ["C", "4e", 0.0182, 0.6665, 0.5983], ["C", "4e", 0.0935, 0.0296, 0.0378], ["C", "4e", 0.125, 0.1246, 0.0124], ["C", "4e", 0.3031, 0.1803, 0.1034], ["C", "4e", 0.3279, 0.2284, 0.583], ["Cl", "4e", 0.2951, 0.5013, 0.1628]], "relaxed_in": "r²SCAN+rVV10", "starting_structure": "a measured one from the Crystallography Open Database"}, "values": {"sites": {"N": {"Vzz_1e21_V_per_m2": -6.42, "asymmetry": 0.14, "isotope": "14N", "quadrupole_coupling_size_MHz": 3.17, "highest_NQR_line_MHz": 2.49}, "H1": {"Vzz_1e21_V_per_m2": 2.84, "asymmetry": 0.08, "isotope": "2H", "quadrupole_coupling_size_MHz": 0.196, "highest_NQR_line_MHz": 0.151}, "H2": {"Vzz_1e21_V_per_m2": 2.84, "asymmetry": 0.08, "isotope": "2H", "quadrupole_coupling_size_MHz": 0.196, "highest_NQR_line_MHz": 0.151}, "H3": {"Vzz_1e21_V_per_m2": 2.76, "asymmetry": 0.09, "isotope": "2H", "quadrupole_coupling_size_MHz": 0.191, "highest_NQR_line_MHz": 0.148}, "H4": {"Vzz_1e21_V_per_m2": 2.79, "asymmetry": 0.07, "isotope": "2H", "quadrupole_coupling_size_MHz": 0.193, "highest_NQR_line_MHz": 0.148}, "H5": {"Vzz_1e21_V_per_m2": 2.81, "asymmetry": 0.08, "isotope": "2H", "quadrupole_coupling_size_MHz": 0.194, "highest_NQR_line_MHz": 0.15}, "Cu": {"Vzz_1e21_V_per_m2": -5.87, "asymmetry": 0.48, "Vzz_axis": "towards a neighbouring N", "isotope": "63Cu", "quadrupole_coupling_size_MHz": 31.3, "highest_NQR_line_MHz": 16.2}, "C1": {"Vzz_1e21_V_per_m2": 2.65, "asymmetry": 0.94}, "C2": {"Vzz_1e21_V_per_m2": 2.79, "asymmetry": 0.08}, "C3": {"Vzz_1e21_V_per_m2": 2.99, "asymmetry": 0.46}, "C4": {"Vzz_1e21_V_per_m2": 3.45, "asymmetry": 0.14}, "C5": {"Vzz_1e21_V_per_m2": 2.82, "asymmetry": 0.13}, "C6": {"Vzz_1e21_V_per_m2": 2.74, "asymmetry": 0.91}, "Cl": {"Vzz_1e21_V_per_m2": -6.4, "asymmetry": 0.37, "isotope": "35Cl", "quadrupole_coupling_size_MHz": 12.6, "highest_NQR_line_MHz": 6.46}}}, "ground_state": {"method": "r²SCAN+rVV10", "program": "dft", "energy_above_hull_meV_per_atom": 240, "magnetic_order": "none"}, "notes_on_the_results": {"notes": ["By Löwdin's projections, Cu's d orbitals hold 9.82 electrons, and dxy + dx²−y² − (dxz + dyz)/2 − dz² is +0.05, with z along the axis of Vzz. These counts move charge from anions to cations, so they compare only between sites with like neighbours, and to about 0.03 electron. A positive imbalance makes Vzz more positive, but uneven p orbitals, which aren't counted, often outweigh it.", "Where the asymmetry is near 1, Vzz's sign and axis say little.", "The remaining notes are on the crystal's structure and ground state.", "Its volume ends 6% smaller than in the measured structure from which it began. The calculation leaves out thermal and zero-point expansion."]}, "run_times": {"this_property": ["r²SCAN+rVV10 single point with electric field gradients (56 atoms, 72 k-points): 25 s on 16 vCPUs (AMD EPYC).", "r²SCAN+rVV10 single point (56 atoms, 72 k-points): 39 s on 16 vCPUs (AMD EPYC).", "Together these used 17 vCPU-minutes."]}}